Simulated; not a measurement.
{"formula": "AgGeSiP3", "space_group": "Cm", "property": "point defect", "of": {"defect": "Si on Ge's site"}, "method": {"name": "HSE06 supercell at one k-point, with the atoms held where r²SCAN left them after a search in PBEsol, and corrected for its size", "program": "VASP 6.6.1, with our DFT code for the band gap and the permittivities, and pydefect 0.10.1 for the correction", "known_error": "This sort of defect wasn't checked systematically, but donors' levels deeper than 0.1 eV were 0.3 eV from measured ones on average, and anion vacancies' 0.5 eV; those tests had no host whose gap r²SCAN closes."}, "notes": ["Charges from +2 to −2 were calculated, in a supercell of 54 atoms whose images lie 11.3 Å apart. There, at one mean-value k-point, away from Γ, VASP relaxed 16 defect structures with PBEsol, and then, with r²SCAN, the best at each charge that the defect held. A relaxation stops, often at its first step in the second functional, once it is predicted to gain under 4 meV more in the first or 8 meV in the second, and that gain is counted. One that runs out of steps may have up to 50 meV left. The size correction (after Kumagai and Oba) uses a static permittivity of 12.0 to 12.7 by axis, from our DFT code's perturbation theory with r²SCAN. That functional gives this crystal next to no gap, so the permittivity is a rough one, from a coarse k-mesh that avoids the points of high symmetry, and with the response to a field in HSE06.", "VASP then ran HSE06 on one of the defect's structures and on the perfect cell, with the atoms held. Those are the states that were stable in r²SCAN or might become so, and the hybrid hasn't tested any other charge. The valence-band top is the perfect cell's highest level, moved by r²SCAN's step from its k-point to the true top, and the gap of 0.3 eV is HSE06's by our DFT code.", "An electron that might trap itself beside it wasn't sought. Only the nearest neighbours are listed, so longer bonds may be left out."], "caution": "Some of these results are doubtful; see the notes after them.", "values": {"host_band_gap_eV": 0.31, "stable_charges": [0], "transition_levels": []}, "structure": {"cell": {"a": 12.743, "b": 3.753, "c": 5.608, "beta": 115.89}, "sites": [["Ag", "2a", 0, 0, 0], ["Ge", "2a", 0.3336, 0, 0.3368], ["Si", "2a", 0.6635, 0, 0.665], ["P", "2a", 0.1735, 0, 0.9139], ["P", "2a", 0.5033, 0, 0.2928], ["P", "2a", 0.8218, 0, 0.5803]], "relaxed_in": "r²SCAN", "starting_structure": "a calculated one from the Open Quantum Materials Database"}, "ground_state": {"method": "r²SCAN", "program": "our DFT code", "energy_above_hull_meV_per_atom": 22, "magnetic_order": "none"}, "notes_on_the_results": {"notes": ["The defect is neutral at every Fermi level, with no level found in the gap. No positive state was found to be stable in the gap. No negative state was found to be stable in the gap.", "Counting from the valence-band top, the study from r²SCAN's energies, in the same gap, has no level in the gap.", "At a charge of 0, it has 4 P at 2.20 to 2.29 Å, where Ge had 4 P at 2.28 to 2.36 Å.", "In r²SCAN the crystal's bands meet or nearly do, so its step to the valence-band top is rough.", "The remaining notes are on the crystal's structure and ground state.", "The ground state's bands, in r²SCAN, touch or overlap only slightly, and that functional can close a real gap."]}, "run_times": {"this_property": ["Our DFT code, r²SCAN single point (6 atoms, 72 k-points): 7 s on 4 vCPUs (Intel Xeon Platinum 8375C).", "Our DFT code, HSE06 single point with band energies, 2 runs (6 atoms, 135 k-points): 49 s (bands at 5 k-points) and 71 s (bands at 4 k-points) on 16 vCPUs (AMD EPYC).", "Our DFT code, r²SCAN single point with band energies (6 atoms, 144 k-points, bands at 4 k-points): 8 s on 4 vCPUs (Intel Xeon 6975P-C).", "Our DFT code, r²SCAN DFPT permittivity and Born charges with their ground state (6 atoms, 72 k-points): 14 s on one H100 GPU.", "Our DFT code, HSE06 DFPT permittivity and Born charges with their ground state (6 atoms, 72 k-points): 8.4 min on 16 vCPUs (Intel Xeon 6975P-C).", "Our DFT code, r²SCAN DFPT Γ-point phonons with their ground state (6 atoms, 72 k-points): 19 min on 4 vCPUs (Intel Xeon Platinum 8259CL).", "pydefect, finite-size charge corrections, 14 runs: 2 to 3 s each on 4 vCPUs (AMD EPYC), summing to 33 s.", "Its runs, timed or not, include those on the perfect crystal, and the semilocal search for the defect's structures."]}}